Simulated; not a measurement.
{"formula": "SrSn3Sb4", "space_group": "Pnma", "property": "Bader charges", "method": {"name": "r²SCAN+rVV10, with Bader's analysis of the density", "program": "our DFT code", "known_error": "In our tests on over 100 crystals, our DFT code's and VASP's mean charges of an element differed by 0.01 e in the median, and by about 0.3 e at most, in perchlorates, where our DFT code's match a calculation with all the electrons."}, "notes": ["Sites are numbered by element in the order of the structure's list, and are given only where an element's atoms differ by 0.05 e or more.", "A Bader charge is not an oxidation state: in a salt it's usually smaller, and in an alloy it also counts how the atoms share the space.", "Our own script averages the atoms' charges, and gives any maximum of the density on a bond between two like atoms of a non-metal or metalloid to those atoms.", "Electrons between the atoms, as in an electride, count as an atom's unless the density has a maximum there.", "The values leave out spin–orbit coupling."], "caution": "The crystal's structure or ground state is in some doubt; see the notes after the results.", "structure": {"cell": {"a": 10.132, "b": 4.374, "c": 23.186}, "sites": [["Sr", "4c", 0.0601, 0.25, 0.1308], ["Sn", "4c", 0.2757, 0.25, 0.2501], ["Sn", "4c", 0.3501, 0.25, 0.0117], ["Sn", "4c", 0.46, 0.25, 0.8494], ["Sb", "4c", 0.0366, 0.25, 0.7675], ["Sb", "4c", 0.0712, 0.25, 0.9716], ["Sb", "4c", 0.203, 0.25, 0.5928], ["Sb", "4c", 0.2086, 0.25, 0.3735]], "relaxed_in": "r²SCAN+rVV10", "starting_structure": "a measured one from the Crystallography Open Database"}, "values": {"mean_charges_e": {"Sr": 1.39, "Sn": 0.3, "Sb": -0.57}, "charges_of_unlike_sites_e": {"Sn1": 0.18, "Sn2": 0.34, "Sn3": 0.37, "Sb1": -0.7, "Sb2": -0.44, "Sb3": -0.7, "Sb4": -0.43}, "mean_basin_volumes_Å3": {"Sr": 20.1, "Sn": 29.8, "Sb": 36.8}}, "ground_state": {"method": "r²SCAN+rVV10", "program": "our DFT code", "energy_above_hull_meV_per_atom": 0, "magnetic_order": "none"}, "notes_on_the_results": {"notes": ["The remaining notes are on the crystal's structure and ground state.", "The ground state's bands, in r²SCAN+rVV10, touch or overlap only slightly, and that functional can close a real gap."]}, "run_times": {"this_property": ["Our DFT code, r²SCAN+rVV10 single point with Bader charges (32 atoms, 96 k-points): 83 s on 16 vCPUs (AMD EPYC)."]}}